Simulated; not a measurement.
{"formula": "Ru", "space_group": "P6_3/mmc", "property": "sound speeds, the Debye temperature, and rough estimates of the thermal conductivity", "method": {"name": "Christoffel's equation for sound, starting from the crystal as relaxed in rev-vdW-DF2", "program": "VASP 6.6.1", "run_in": "rev-vdW-DF2", "by_quantity": ["Debye temperature, longitudinal speed of sound, transverse speed of sound: rev-vdW-DF2, from the elastic constants"], "in_general": "The elastic constants, from strained cells in the ground state's own method, give the speeds and the Debye temperature. Cahill's model gives the conductivity of a glass, and Slack's formula a rough one for the crystal, with no scattering calculated and the anharmonicity guessed from Poisson's ratio. In our test on 51 measured crystals, with r²SCAN's elastic constants, Slack's was typically off by a factor of 2.6, either way. The ground state's own program gives the stresses. Our own scripts fit the elastic constants to them, and apply the published formulas."}, "values": {"longitudinal_sound_speed_of_a_polycrystal_in_km/s": 6.96, "shear_sound_speed_of_a_polycrystal_in_km/s": 4.06, "Debye_mean_of_the_sound_speeds_in_km/s": 4.5, "highest_sound_speed_in_any_direction_in_km/s": 7.35, "lowest_sound_speed_in_any_direction_in_km/s": 3.95, "acoustic_impedance_of_a_polycrystal_in_MRayl": 86.1, "Debye_temperature_from_the_elastic_constants_in_K": 561, "least_lattice_thermal_conductivity_at_300_K_by_Cahill's_model_in_W/(m_K)": 1.2, "lattice_thermal_conductivity_at_300_K_by_Slack's_formula_in_W/(m_K)": null}, "structure": {"cell": {"a": 2.709, "c": 4.273}, "sites": [["Ru", "2c", "1/3", "2/3", 0.25]], "relaxed_in": "rev-vdW-DF2", "starting_structure": "a measured one from the Crystallography Open Database"}, "notes_on_the_results": {"notes": ["Sound, from the elastic constants by VASP's rev-vdW-DF2: in a polycrystal 6.96 km/s lengthwise and 4.06 in shear, from a bulk modulus of 328 GPa, a shear modulus of 203 GPa and a density of 12.36 g/cm³. Its acoustic impedance is 86.1 MRayl.", "The three waves' speeds in km/s are 6.92, 4.02 and 3.95 along a; 7.35, 3.95 and 3.95 along c. Over all directions they range from 3.95 to 7.35.", "Debye temperature: 561 K, from a mean speed of 4.50 km/s, which is over the single crystal's directions and weights the slowest waves most.", "Cahill's model gives 1.20 W/(m K) at 300 K for the conductivity that its lattice would have as a glass, which is roughly the least that it could have.", "In rev-vdW-DF2 it is a metal, whose electrons carry and scatter heat, so Slack's estimate is left out."]}, "run_times": {"this_calculation": ["The learned potential PET-OMat, finite-difference Hessian to precondition DFT's relaxation, 4 runs (2 atoms): 1 to 12 s each on 4 vCPUs (AMD EPYC), summing to 25 s.", "VASP, rev-vdW-DF2 relaxation in a fixed cell for the elastic constants, 4 runs (2 atoms, 17,100 k-points): from 42 s (1 step) to 14 min (2 steps) on 16 vCPUs (AMD EPYC), summing to 26 min.", "Together these used 7.0 vCPU-hours."]}}